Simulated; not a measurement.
{"formula": "LaRuBN", "space_group": "P4/nmm", "property": "relaxed structure and formation energy", "method": {"name": "r²SCAN", "program": "dft", "known_error": "On compounds other than oxides and halides in our tests, it missed measured formation enthalpies by 0.06 eV per atom and volumes by 1.6% on average. Its competing phases and elements may have used any of our builds. Put on one zero, their energies agreed within 0.13 meV per atom in nine of ten, but about one magnetic run in fifty ended in another state."}, "notes": ["A learned potential took the relaxation's first steps, and DFT finished it. No distortion of lower symmetry was looked for, except any that an order of spins or orbitals brings, so the crystal may be unstable against one.", "The hull is built from a list of measured and predicted phases of these elements, in the same method. Most of those were relaxed by a learned potential and then loosely by DFT, which in a few left the potential's cell as it was.", "In our tests the cohesive energies of 22 transition metals missed by 0.4 eV per atom on average, and a compound carries its elements' errors in proportion.", "The states at the Fermi level are averaged over about 0.1 eV.", "Our list of phases has no other structure of this formula, so none was compared."], "caution": "Some of these results are doubtful; see the notes after them.", "values": {"formation_energy_eV_per_atom": -1.023, "energy_above_hull_meV_per_atom": 15, "cohesive_energy_eV_per_atom": 6.33, "band_gap_eV": 0.0, "states_at_fermi_level_per_eV_per_atom": 0.43, "unenhanced_sommerfeld_coefficient_mJ_per_K2_per_mol_of_atoms": 1.01, "density_g_per_cm3": 7.84, "volume_Å3_per_atom": 14.01, "magnetic_order": "antiferromagnetic", "kind_of_order_is_decided_in_this_method": false, "net_moment_μB_per_formula_unit": 0.0, "dimensions_of_bonding": 3, "is_polar": false, "nearest_neighbours_Å": {"B–N": 1.47, "Ru–B": 2.27, "La–N": 2.55}, "neighbours": {"La": "5 N (1 at 2.55 and 4 at 2.67 Å), 4 B at 2.99 Å, 4 Ru at 3.21 Å and 8 La (4 at 3.77 and 4 at 3.78 Å)", "Ru": "4 B at 2.27 Å, 4 Ru at 2.67 Å and 4 La at 3.21 Å [RuB₄ tetrahedron]", "B": "1 N at 1.47 Å and 4 Ru at 2.27 Å", "N": "1 B at 1.47 Å and 5 La (1 at 2.55 and 4 at 2.67 Å)"}, "lowest_mixture_of_other_formulas": [{"formula": "LaRu2B2", "space_group": "Fddd", "share_of_atoms": 0.375, "formation_energy_eV_per_atom": -0.593, "structure_is_by_analogy": true}, {"formula": "La4B2N5", "space_group": "C2/m", "share_of_atoms": 0.275, "formation_energy_eV_per_atom": -1.528, "structure_is_from": "the Materials Project"}, {"formula": "La3B2N5", "space_group": "P2_1/c", "share_of_atoms": 0.25, "formation_energy_eV_per_atom": -1.582, "structure_is_from": "the Materials Project"}, {"formula": "Ru", "share_of_atoms": 0.1}], "energy_above_that_mixture_meV_per_atom": 15}, "structure": {"origin_choice": 2, "cell": {"a": 3.774, "c": 7.87}, "sites": [["La", "2c", 0.25, 0.25, 0.3297], ["Ru", "2a", 0.75, 0.25, 0], ["B", "2c", 0.25, 0.25, 0.8407], ["N", "2c", 0.25, 0.25, 0.6534]], "relaxed_in": "r²SCAN", "before_relaxation": {"source": "a calculated one, made by putting other elements into a structure from the Materials Project or the Crystallography Open Database and relaxing it with the learned potential PET-OMat", "space_group": "P4/nmm", "origin_choice": 2, "cell": {"a": 3.784, "c": 7.884}, "sites": [["La", "2c", 0.25, 0.25, 0.329], ["Ru", "2a", 0.75, 0.25, 0], ["B", "2c", 0.25, 0.25, 0.8395], ["N", "2c", 0.25, 0.25, 0.6523]]}}, "notes_on_the_results": {"notes": ["Through its 5 N, La shares edges with 8 La, and corners with 4 La (La–N–La 174°). That count leaves out Ru and B.", "The formation energy is relative to double hcp La, hcp Ru, α-rhombohedral B and N₂ molecules.", "The magnetic order is undecided, since the lowest states are too close to rank with confidence. Only some starts reach its moments, and DFT often gives such a metal moments that the real one lacks, so this one's may not be real."]}, "run_times": {"relaxation_and_ground_state": ["r²SCAN single point, 15 runs: from 8 s (8 atoms, 294 k-points, light settings) to 36 s (8 atoms, 784 k-points, spin-polarised) on 4 vCPUs (AMD EPYC), summing to 3.6 min.", "r²SCAN single point, 5 runs (16 atoms, spin-polarised): from 9 s (147 k-points, light settings) to 11 s (150 k-points, light settings) on 16 vCPUs (AMD EPYC), summing to 50 s.", "r²SCAN relaxation, 5 runs: from 8 s (8 atoms, 784 k-points, 4 steps) to 21 s (16 atoms, 392 k-points, spin-polarised, 4 steps) on 16 vCPUs (AMD EPYC), summing to 74 s.", "r²SCAN single point with band energies (16 atoms, 392 k-points, bands at 111 k-points, spin-polarised): 27 s on 16 vCPUs (AMD EPYC).", "Together these used 55 vCPU-minutes."]}}